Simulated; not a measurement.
{"title": "The resistivity that dilute Cl adds to Al8Mo3", "method": "Plane-wave PAW DFT in our DFT code, at 570 eV with a Fermi–Dirac smearing of 0.1 eV. In a small cell of 55 sites, r²SCAN relaxed each defect from one or more shaken starts with no symmetry, and the lowest end was searched for lower electronic and magnetic states in each functional but LAK, which is run without spin, and only where r²SCAN finds no moment. A moment that gains under 0.01 eV is dropped. That form, and up to two within 0.2 eV of it, were then relaxed with their symmetry held in a large cell of 220 sites at the crystal's own lattice, which chose between them. The resistivity is that of a lone defect in the infinite metal, to all orders in the large cell's self-consistent potential (on 3×3×3 k-points), and is averaged over its equivalent sites and orientations. One at.% is one defect for each 100 of the crystal's atoms. At the Al site 4i (number 1) and the Mo site 4i, a separate search in that small cell began with the guest in holes beside the empty site, or in the place of an unlike neighbour that had moved onto it. A few of its lowest new ends were further starts, and were ranked in the large cell too. One is taken if it's lower by about 0.02 eV or more. PBEsol, RPBE and LAK take the same structure, scaled to their own volume of the crystal. It's the cold, dilute limit, with no phonons, clusters or Kondo effect, and with no spin–orbit coupling unless that is named.", "our tests": "In our r²SCAN tests on about ten symmetric defects in six good metals, a denser mesh or a smearing of 0.04 eV changed the resistivity by at most 2%, and a cell of half the size by at most 4% (or 5% for one very weak scatterer). On 28 impurities' places, about twice as many fresh starts of the same kinds found nothing lower by more than about 0.01 eV, but other kinds of start often did. The functionals' spread is no bound on the error. Every guest between the sites also had a separate search, which began with it in a host atom's place. That found a lower form for about one in twelve, all in compounds, and their records give that form or tell of it. About half of all the guests between the sites also had a wider search in VASP, which led to a form lower than ours for about 4% of them, so some of the rest probably have one too. Where H, B, C, N, O, F, P, S, Cl or Ar stands for a host atom, it was also searched from farther off that site. That found a lower form or pair at about one site in five, as their records say. Other guests had that search only in a few roomy hosts. About 600 of the searched sites also had a wider search in VASP, which led to a still lower form or pair at about 4% of them, so some of the rest probably have one too.", "lab check": "This method passed its lab check on elemental metals. The main method differed from the measured residual resistivities of 67 solutes and vacancies, in 12 elemental metals, by 30% on average, where our limit for passing is 35%. The 6 vacancies were off by a factor of 1.6 on average (5 too high), and the 12 solutes in cobalt by a factor of 1.6 on average (11 too low). The worst was a magnetic solute, too low by a factor of 4.9 in r²SCAN, but within a quarter in three other functionals. The main method differed from 6 less certain values, among them Ru's only two, by a factor of 2.3 on average. We found no measurement for Rh, Ir or a compound.", "host": {"formula": "Al8Mo3", "structure": "space group C2/m", "space group": "C2/m (12)", "a, b and c in r²SCAN, Å": [9.174, 3.634, 10.027], "α, β and γ, degrees": [90.0, 100.9, 90.0]}, "defects": [{"defect": "Cl between the sites", "the added resistivity in the dilute limit, in µΩ·cm per at.%, as a mean over directions": {"r²SCAN": 14700.0, "PBEsol": 14000.0, "RPBE": 14600.0, "LAK": 16600.0}, "the methods' range, as % of their mean": 17, "that resistivity along each axis, in r²SCAN": {"a": 11500.0, "b": 19600.0, "c": 13300.0}, "that resistivity from the small cell, in r²SCAN": {"relaxed": 4740.0}, "the relaxed defect, in r²SCAN": {"nearest atoms' distances from it, Å (and those of their sites in the perfect crystal)": ["1 Mo at 2.24 (1.99)", "1 Al at 2.28 (1.90)", "1 Mo at 2.29 (2.21)", "2 Al at 2.34 (1.83)", "1 Al at 2.63 (2.36)"], "largest move of a host atom, Å": 0.52, "swelling of the crystal at a fixed number of sites, Å³, from the stress": 24.7}, "search": {"starts": 4, "of which ended in this form": 2, "next lowest ends, in r²SCAN": [{"eV higher, in the small cell": 0.54, "nearest atoms": {"Al": 3, "Mo": 2}, "shortest distance, Å": 2.14}, {"eV higher, in the small cell": 1.01, "nearest atoms": {"Mo": 1, "Al": 5}, "shortest distance, Å": 2.2}]}, "doubts": ["Some of these results are doubtful; see the notes after them."], "notes_on_the_results": {"doubts": ["Defects add very much in this crystal, as they do in semimetals. The value is only the slope at vanishing concentration, with the pure, cold crystal's Fermi level. A whole at.% would shift and blur the bands, and may add far less, as it may at room temperature.", "The small cell's value is 68% lower, so the large one's may not have converged.", "Its r²SCAN energy of formation is about 0.4 eV lower than in the small cell, and so may not have converged.", "In r²SCAN, PBEsol, RPBE and LAK the program warns that the defect's disturbance fills the supercell."]}}, {"defect": "Cl bound to a vacancy on the Al site 4i (number 1)", "the added resistivity in the dilute limit, in µΩ·cm per at.%, as a mean over directions": {"r²SCAN": 14700.0, "PBEsol": 11700.0, "RPBE": 13400.0, "LAK": 18300.0}, "the methods' range, as % of their mean": 45, "that resistivity along each axis, in r²SCAN": {"a": 11000.0, "b": 21700.0, "c": 12200.0}, "that resistivity from the small cell, in r²SCAN": {"relaxed": 11000.0, "with the host's atoms left on their sites": 14500.0}, "the relaxed defect, in r²SCAN": {"nearest atoms' distances from it, Å (and those of their sites in the perfect crystal)": ["2 Al at 2.41 (2.30)", "1 Mo at 2.43 (2.24)", "1 Mo at 2.45 (2.30)", "2 Al at 2.78 (2.74)", "2 Al at 2.85 (2.79)"], "largest move of a host atom, Å": 0.22, "distance from the site's middle, Å": 0.75, "swelling of the crystal at a fixed number of sites, Å³, from the stress": 6.8}, "search": {"starts": 3, "of which ended in this form": 1, "next lowest ends, in r²SCAN": [{"eV higher, in the large cell": 0.12, "nearest atoms": {"Al": 3, "Mo": 3}, "shortest distance, Å": 2.41}]}, "doubts": ["Some of these results are doubtful; see the notes after them."], "notes_on_the_results": {"doubts": ["Defects add very much in this crystal, as they do in semimetals. The value is only the slope at vanishing concentration, with the pure, cold crystal's Fermi level. A whole at.% would shift and blur the bands, and may add far less, as it may at room temperature.", "The small cell's value is 25% lower, so the large one's may not have converged.", "In r²SCAN, PBEsol and RPBE the program warns that the defect's disturbance fills the supercell."]}}, {"defect": "Cl on the Al site 4i (number 2)", "the added resistivity in the dilute limit, in µΩ·cm per at.%, as a mean over directions": {"r²SCAN": 410.0, "PBEsol": 543.0, "RPBE": 503.0, "LAK": 343.0}, "the methods' range, as % of their mean": 44, "that resistivity along each axis, in r²SCAN": {"a": 244.0, "b": 459.0, "c": 506.0}, "that resistivity from the small cell, in r²SCAN": {"relaxed": 276.0, "with the host's atoms left on their sites": 1030.0}, "the relaxed defect, in r²SCAN": {"nearest atoms' distances from it, Å (and those of their sites in the perfect crystal)": ["2 Mo at 2.41 (2.43)", "2 Al at 2.81 (2.79)", "1 Al at 2.84 (2.75)", "2 Al at 2.84 (2.82)", "1 Al at 2.88 (2.89)", "2 Mo at 2.89 (2.76)", "1 Al at 2.94 (2.82)"], "largest move of a host atom, Å": 0.14, "distance from the site's middle, Å": 0.17, "swelling of the crystal at a fixed number of sites, Å³, from the stress": 5.2}, "search": {"starts": 2, "of which ended in this form": 2}, "doubts": ["Some of these results are doubtful; see the notes after them."], "notes_on_the_results": {"doubts": ["Defects add very much in this crystal, as they do in semimetals. The value is only the slope at vanishing concentration, with the pure, cold crystal's Fermi level. A whole at.% would shift and blur the bands, and may add far less, as it may at room temperature.", "The small cell's value is 33% lower, so the large one's may not have converged.", "In r²SCAN, PBEsol and RPBE the program warns that the defect's disturbance fills the supercell."]}}, {"defect": "Cl on the Al site 4i (number 3)", "the added resistivity in the dilute limit, in µΩ·cm per at.%, as a mean over directions": {"r²SCAN": 13900.0, "PBEsol": 13000.0, "RPBE": 14300.0, "LAK": 15800.0}, "the methods' range, as % of their mean": 20, "that resistivity along each axis, in r²SCAN": {"a": 10300.0, "b": 18200.0, "c": 13000.0}, "that resistivity from the small cell, in r²SCAN": {"relaxed": 8820.0, "with the host's atoms left on their sites": 13500.0}, "the relaxed defect, in r²SCAN": {"nearest atoms' distances from it, Å (and those of their sites in the perfect crystal)": ["2 Mo at 2.49 (2.55)", "2 Al at 2.68 (2.56)", "1 Al at 2.71 (2.56)", "2 Al at 2.85 (2.85)", "1 Mo at 2.85 (2.86)", "1 Al at 2.95 (2.84)", "2 Al at 3.04 (2.98)"], "largest move of a host atom, Å": 0.15, "distance from the site's middle, Å": 0.29, "swelling of the crystal at a fixed number of sites, Å³, from the stress": 3.7}, "search": {"starts": 2, "of which ended in this form": 2}, "doubts": ["Some of these results are doubtful; see the notes after them."], "notes_on_the_results": {"doubts": ["Defects add very much in this crystal, as they do in semimetals. The value is only the slope at vanishing concentration, with the pure, cold crystal's Fermi level. A whole at.% would shift and blur the bands, and may add far less, as it may at room temperature.", "The small cell's value is 37% lower, so the large one's may not have converged.", "In r²SCAN, PBEsol, RPBE and LAK the program warns that the defect's disturbance fills the supercell."]}}, {"defect": "Cl on the Al site 4i (number 4)", "the added resistivity in the dilute limit, in µΩ·cm per at.%, as a mean over directions": {"r²SCAN": 15300.0, "PBEsol": 13700.0, "RPBE": 15600.0, "LAK": 17800.0}, "the methods' range, as % of their mean": 26, "that resistivity along each axis, in r²SCAN": {"a": 11400.0, "b": 19900.0, "c": 14300.0}, "that resistivity from the small cell, in r²SCAN": {"relaxed": 10800.0, "with the host's atoms left on their sites": 10300.0}, "the relaxed defect, in r²SCAN": {"nearest atoms' distances from it, Å (and those of their sites in the perfect crystal)": ["1 Al at 2.40 (2.22)", "1 Mo at 2.46 (2.52)", "1 Mo at 2.48 (2.56)", "1 Al at 2.60 (2.41)", "1 Mo at 2.90 (2.90)", "1 Al at 2.95 (2.91)", "1 Al at 2.98 (2.92)"], "largest move of a host atom, Å": 0.2, "distance from the site's middle, Å": 0.63, "swelling of the crystal at a fixed number of sites, Å³, from the stress": 5.6}, "search": {"starts": 2, "of which ended in this form": 2}, "doubts": ["Some of these results are doubtful; see the notes after them."], "notes_on_the_results": {"doubts": ["Defects add very much in this crystal, as they do in semimetals. The value is only the slope at vanishing concentration, with the pure, cold crystal's Fermi level. A whole at.% would shift and blur the bands, and may add far less, as it may at room temperature.", "The small cell's value is 29% lower, so the large one's may not have converged.", "Its r²SCAN energy of formation is about 0.3 eV lower than in the small cell, and so may not have converged.", "In r²SCAN, PBEsol, RPBE and LAK the program warns that the defect's disturbance fills the supercell."]}}, {"defect": "Cl bound to a vacancy on the Mo site 2a", "the added resistivity in the dilute limit, in µΩ·cm per at.%, as a mean over directions": {"r²SCAN": 4090.0, "PBEsol": 3780.0, "RPBE": 4350.0, "LAK": 4950.0}, "the methods' range, as % of their mean": 27, "that resistivity along each axis, in r²SCAN": {"a": 3380.0, "b": 5810.0, "c": 3370.0}, "that resistivity from the small cell, in r²SCAN": {"relaxed": 5510.0, "with the host's atoms left on their sites": 4810.0}, "the relaxed defect, in r²SCAN": {"nearest atoms' distances from it, Å (and those of their sites in the perfect crystal)": ["2 Al at 2.35 (2.13)", "1 Al at 2.35 (2.16)", "1 Al at 2.60 (2.36)", "2 Al at 2.79 (2.80)", "2 Al at 2.83 (2.83)"], "largest move of a host atom, Å": 0.24, "distance from the site's middle, Å": 1.0, "swelling of the crystal at a fixed number of sites, Å³, from the stress": 11.6}, "search": {"starts": 2, "of which ended in this form": 2}, "doubts": ["Some of these results are doubtful; see the notes after them."], "notes_on_the_results": {"doubts": ["Defects add very much in this crystal, as they do in semimetals. The value is only the slope at vanishing concentration, with the pure, cold crystal's Fermi level. A whole at.% would shift and blur the bands, and may add far less, as it may at room temperature.", "The small cell's value is 35% higher, so the large one's may not have converged.", "In r²SCAN, PBEsol, RPBE and LAK the program warns that the defect's disturbance fills the supercell.", "In PBEsol the sum over the host's states may be over 5% off, by the program's own estimate."]}}, {"defect": "Cl bound to a vacancy on the Mo site 4i", "the added resistivity in the dilute limit, in µΩ·cm per at.%, as a mean over directions": {"r²SCAN": 11900.0, "PBEsol": 9400.0, "RPBE": 11000.0, "LAK": 16000.0}, "the methods' range, as % of their mean": 55, "that resistivity along each axis, in r²SCAN": {"a": 9240.0, "b": 16600.0, "c": 10200.0}, "that resistivity from the small cell, in r²SCAN": {"relaxed": 5580.0, "with the host's atoms left on their sites": 5100.0}, "the relaxed defect, in r²SCAN": {"nearest atoms' distances from it, Å (and those of their sites in the perfect crystal)": ["2 Al at 2.39 (2.09)", "1 Mo at 2.53 (2.54)", "1 Al at 2.63 (2.43)"], "largest move of a host atom, Å": 0.31, "distance from the site's middle, Å": 1.09, "swelling of the crystal at a fixed number of sites, Å³, from the stress": 9.9}, "search": {"starts": 3, "of which ended in this form": 2, "next lowest ends, in r²SCAN": [{"eV higher, in the large cell": -0.02, "nearest atoms": {"Al": 7, "Mo": 1}, "shortest distance, Å": 2.44}]}, "doubts": ["Some of these results are doubtful; see the notes after them."], "notes_on_the_results": {"doubts": ["Defects add very much in this crystal, as they do in semimetals. The value is only the slope at vanishing concentration, with the pure, cold crystal's Fermi level. A whole at.% would shift and blur the bands, and may add far less, as it may at room temperature.", "The small cell's value is 53% lower, so the large one's may not have converged.", "Its r²SCAN energy of formation is about 0.3 eV lower than in the small cell, and so may not have converged.", "Another form lies within 0.04 eV, and may be the real one.", "In r²SCAN, PBEsol, RPBE and LAK the program warns that the defect's disturbance fills the supercell."]}}], "where it sits": {"about": "Each place's energy over the lowest one's, in eV, with any host atom that it replaces returned to the crystal. Vibrations are left out, and this doesn't say how much dissolves. The energies depend on the host's chemical potentials, and are given at the two outer bounds, where one of its own point defects costs nothing. A compound that forms a second phase first can stop an eV or more short of either. A functional is left out if those defects lack it, or if in it they would form by themselves. A place that is lowest at both bounds is lowest at any composition, and otherwise these don't settle it.", "at the bound that is rich in Al": {"between the sites": {"r²SCAN": 3.5, "PBEsol": 3.28, "RPBE": 3.28}, "bound to a vacancy on the Al site 4i (number 1)": {"r²SCAN": 3.11, "PBEsol": 2.89, "RPBE": 2.89}, "on the Al site 4i (number 2)": {"r²SCAN": 2.99, "PBEsol": 2.74, "RPBE": 2.76}, "on the Al site 4i (number 3)": {"r²SCAN": 2.52, "PBEsol": 2.31, "RPBE": 2.36}, "on the Al site 4i (number 4)": {"r²SCAN": 2.57, "PBEsol": 2.43, "RPBE": 2.43}, "bound to a vacancy on the Mo site 2a": {"r²SCAN": 0.31, "PBEsol": 0.32, "RPBE": 0.27}, "bound to a vacancy on the Mo site 4i": {"r²SCAN": 0.0, "PBEsol": 0.0, "RPBE": 0.0}}, "at the bound that is rich in Mo": {"between the sites": {"r²SCAN": 2.02, "PBEsol": 1.89, "RPBE": 1.8}, "bound to a vacancy on the Al site 4i (number 1)": {"r²SCAN": 0.59, "PBEsol": 0.58, "RPBE": 0.52}, "on the Al site 4i (number 2)": {"r²SCAN": 0.47, "PBEsol": 0.44, "RPBE": 0.39}, "on the Al site 4i (number 3)": {"r²SCAN": 0.0, "PBEsol": 0.0, "RPBE": 0.0}, "on the Al site 4i (number 4)": {"r²SCAN": 0.05, "PBEsol": 0.12, "RPBE": 0.06}, "bound to a vacancy on the Mo site 2a": {"r²SCAN": 1.6, "PBEsol": 1.36, "RPBE": 1.17}, "bound to a vacancy on the Mo site 4i": {"r²SCAN": 1.29, "PBEsol": 1.04, "RPBE": 0.9}}, "halfway between those": {"between the sites": {"r²SCAN": 2.11, "PBEsol": 2.06, "RPBE": 2.09}, "bound to a vacancy on the Al site 4i (number 1)": {"r²SCAN": 1.2, "PBEsol": 1.21, "RPBE": 1.26}, "on the Al site 4i (number 2)": {"r²SCAN": 1.08, "PBEsol": 1.07, "RPBE": 1.13}, "on the Al site 4i (number 3)": {"r²SCAN": 0.61, "PBEsol": 0.63, "RPBE": 0.73}, "on the Al site 4i (number 4)": {"r²SCAN": 0.66, "PBEsol": 0.75, "RPBE": 0.8}, "bound to a vacancy on the Mo site 2a": {"r²SCAN": 0.31, "PBEsol": 0.32, "RPBE": 0.27}, "bound to a vacancy on the Mo site 4i": {"r²SCAN": 0.0, "PBEsol": 0.0, "RPBE": 0.0}}}, "series": ["The resistivity of Cl between the sites in conductors for wiring (those whose own defects typically add over 60 µΩ·cm per at.%)", "The resistivity of foreign atoms between the sites of Al8Mo3", "The resistivity of Cl in place of an atom in conductors for wiring (those whose own defects typically add over 60 µΩ·cm per at.%)", "The resistivity of foreign atoms on the Al site 4i (number 1) of Al8Mo3", "The resistivity of foreign atoms on the Al site 4i (number 2) of Al8Mo3", "The resistivity of foreign atoms on the Al site 4i (number 3) of Al8Mo3", "The resistivity of foreign atoms on the Al site 4i (number 4) of Al8Mo3", "The resistivity of foreign atoms on the Mo site 2a of Al8Mo3", "The resistivity of foreign atoms on the Mo site 4i of Al8Mo3"], "structures, in r²SCAN": {"crystal": {"primitive vectors, Å": [[0.0, -3.6336, 0.0], [-4.5869, 1.8168, 0.0011], [1.8983, 0.0, -9.8452]], "atoms, Å": ["Al -1.918 -1.8168 -0.887", "Al -0.7706 0 -8.9571", "Al 1.1952 -1.8168 -8.0773", "Al -3.8838 0 -1.7669", "Al -1.5044 -1.8168 -7.1116", "Al -1.1843 0 -2.7325", "Al -0.3399 -1.8168 -4.5106", "Al -2.3487 0 -5.3335", "Mo 0 0 0", "Mo -3.0722 -1.8168 -3.3543", "Mo 0.3836 0 -6.4898"], "supercell, in primitive vectors": [[-2, 1, -1], [-3, -1, 1], [-1, 3, 1]]}, "Cl between the sites": {"place in the crystal, Å": [-0.204, 0.0, -4.356], "nearest atoms, from there": ["Cl 0 0 0", "Mo 2 0 1.011", "Al -1.23 0 1.918", "Mo 0.642 0 -2.196", "Al -0.254 2.322 -0.148", "Al -0.254 -2.322 -0.148", "Al -2.418 0 -1.029", "Al 2.506 -1.908 -0.978", "Al 2.506 1.908 -0.978", "Al 0.966 -1.818 2.61", "Al 0.966 1.818 2.61", "Al -1.319 1.826 -2.771", "Al -1.319 -1.826 -2.771", "Mo -2.884 1.857 1.018", "Mo -2.884 -1.857 1.018", "Mo 1.732 3.637 1.01", "Mo 1.732 -3.637 1.01", "Al -1.011 -3.705 1.785", "Al -1.011 3.705 1.785", "Mo 0.598 -3.644 -2.154", "Mo 0.598 3.644 -2.154", "Al 3.301 0 -2.731", "Mo 0.183 0 4.321", "Al -1.739 1.883 3.525", "Al -1.739 -1.883 3.525", "Al 1.406 1.827 -3.746", "Al 1.406 -1.827 -3.746"]}, "Cl bound to a vacancy on the Al site 4i (number 1)": {"place of the site that lost its atom, Å": [-1.918, -1.817, -0.887], "nearest atoms, from there": ["Cl -0.693 0 -0.28", "Al -0.733 1.83 1.807", "Al -0.733 -1.83 1.807", "Al 2.57 0 -0.846", "Al 0.765 -1.842 -1.896", "Al 0.765 1.842 -1.896", "Mo 1.963 -1.875 0.915", "Mo 1.963 1.875 0.915", "Al 1.201 0 2.609", "Mo -1.088 0 -2.678", "Mo -2.759 0 1.036", "Al -2.153 -1.78 -0.999", "Al -2.153 1.78 -0.999", "Al -0.007 -3.567 -0.004", "Al -0.007 3.567 -0.004", "Al -1.472 0 3.601", "Al 1.58 0 -3.625", "Al 3.823 0 1.766", "Al -3.898 0 -1.877", "Mo -1.162 -3.614 -2.473", "Mo -1.162 3.614 -2.473", "Mo -2.671 3.613 0.886", "Mo -2.671 -3.613 0.886", "Al 2.643 -3.64 -0.871", "Al 2.643 3.64 -0.871", "Mo 3.444 -1.814 -2.47", "Mo 3.444 1.814 -2.47"]}, "Cl on the Al site 4i (number 2)": {"place in the crystal, Å": [1.195, -1.817, -8.077], "nearest atoms, from there": ["Cl -0.074 0 0.158", "Mo -0.818 -1.772 1.617", "Mo -0.818 1.772 1.617", "Al 2.6 0 -0.916", "Mo 0.735 1.874 -1.889", "Mo 0.735 -1.874 -1.889", "Al 1.896 -1.823 0.992", "Al 1.896 1.823 0.992", "Al -1.974 -1.822 -0.898", "Al -1.974 1.822 -0.898", "Al -1.187 0 -2.695", "Al -2.792 0 0.983", "Al 1.101 0 2.85", "Al 0.005 -3.583 -0.027", "Al 0.005 3.583 -0.027", "Al 1.42 0 -3.54", "Al -1.544 0 3.609", "Mo 3.746 0 1.572", "Mo -3.858 0 -1.754", "Al 2.61 -3.623 -0.891", "Al 2.61 3.623 -0.891", "Al -2.694 -3.612 0.972", "Al -2.694 3.612 0.972"]}, "Cl on the Al site 4i (number 3)": {"place in the crystal, Å": [-1.504, -1.817, -7.112], "nearest atoms, from there": ["Cl 0.135 0 0.261", "Mo 1.855 -1.759 0.636", "Mo 1.855 1.759 0.636", "Al 0.702 -1.779 -1.891", "Al 0.702 1.779 -1.891", "Mo -2.681 0 0.69", "Al -0.85 -1.899 1.871", "Al -0.85 1.899 1.871", "Al -1.953 -1.786 -1.038", "Al -1.953 1.786 -1.038", "Al 2.807 0 -0.994", "Al 1.202 0 2.749", "Mo -1.218 0 -2.852", "Al -0.009 -3.606 -0.031", "Al -0.009 3.606 -0.031", "Al 1.476 0 -3.641", "Mo -1.561 0 3.737", "Al 3.776 0 1.818", "Al -3.859 0 -1.869", "Mo -2.674 3.596 0.62", "Mo -2.674 -3.596 0.62", "Al 2.68 -3.595 -0.964", "Al 2.68 3.595 -0.964", "Al 1.175 -3.634 2.614", "Al 1.175 3.634 2.614", "Al -3.436 -1.843 2.617", "Al -3.436 1.843 2.617"]}, "Cl on the Al site 4i (number 4)": {"place in the crystal, Å": [-0.34, -1.817, -4.511], "nearest atoms, from there": ["Cl -0.121 0.612 0.061", "Al -0.798 -1.82 1.749", "Mo 0.703 1.812 -1.921", "Al 2.601 -0.108 -0.831", "Mo 1.803 1.783 1.106", "Al -0.909 1.909 1.916", "Mo 0.743 -1.883 -2.015", "Al -1.997 -1.902 -0.864", "Al -1.168 -0.037 -2.648", "Mo 1.897 -1.864 1.179", "Mo -2.758 0.029 1.115", "Al -2.13 1.953 -0.895", "Al 1.127 -0.054 2.808", "Al 0.016 -3.628 -0.013", "Al -0.024 3.776 0.005", "Al 1.526 -0.01 -3.534", "Al -1.564 -0.03 3.595", "Al 3.748 -0.023 1.775", "Mo -3.825 0.015 -1.934", "Al 2.588 -3.657 -0.83", "Al 2.58 3.683 -0.821", "Al 3.416 1.813 -2.579", "Al -1.159 -3.664 -2.63", "Al -1.165 3.673 -2.634", "Al 1.07 3.638 2.737", "Al 3.422 -1.841 -2.624"]}, "Cl bound to a vacancy on the Mo site 2a": {"place in the crystal, Å": [0.0, 0.0, 0.0], "nearest atoms, from there": ["Cl 0.926 0 0.387", "Al -0.73 1.792 1.748", "Al -0.73 -1.792 1.748", "Al 0.671 -1.789 -1.794", "Al 0.671 1.789 -1.794", "Al -1.91 1.817 -0.88", "Al -1.91 -1.817 -0.88", "Al -2.674 0 0.907", "Al 2.802 0 -1.033", "Al 1.996 -2.018 0.941", "Al 1.996 2.018 0.941", "Al -1.182 0 -2.814", "Al 1.174 0 2.974", "Mo -0.002 -3.646 -0.004", "Mo -0.002 3.646 -0.004", "Mo -1.537 0 3.382", "Mo 1.547 0 -3.395", "Al -3.809 0 -1.723", "Al 3.889 0 1.779", "Al -2.669 3.635 0.888", "Al -2.669 -3.635 0.888", "Al 2.659 3.641 -0.938", "Al 2.659 -3.641 -0.938", "Al -1.186 -3.64 -2.738", "Al -1.186 3.64 -2.738"]}, "Cl bound to a vacancy on the Mo site 4i": {"place in the crystal, Å": [-3.072, -1.817, -3.354], "nearest atoms, from there": ["Cl 0.31 0 -1.041", "Al -0.759 -1.68 1.459", "Al -0.759 1.68 1.459", "Al 1.173 0 2.499", "Al 1.921 -1.892 0.699", "Al 1.921 1.892 0.699", "Al -2.769 0 0.612", "Al -1.953 -1.966 -1.18", "Al -1.953 1.966 -1.18", "Al 0.781 -2.116 -2.058", "Al 0.781 2.116 -2.058", "Al 2.935 0 -1.198", "Mo -1.134 0 -3.113", "Mo -0.001 -3.655 0.019", "Mo -0.001 3.655 0.019", "Mo -1.513 0 3.345", "Al 3.688 0 1.565", "Al 1.58 0 -3.797", "Al -3.845 0 -1.977", "Al 1.143 -3.647 2.489", "Al 1.143 3.647 2.489", "Al -3.41 -1.797 2.454", "Al -3.41 1.797 2.454", "Al -2.697 3.657 0.684", "Al -2.697 -3.657 0.684", "Al 0.396 1.817 4.236", "Al 0.396 -1.817 4.236"]}}, "run_times": ["r²SCAN relaxation of the perfect crystal in our DFT code (11 atoms): 88 s on 8 vCPUs (AMD EPYC).", "r²SCAN relaxations from several starts, without symmetry, in our DFT code, 9 runs (55 to 56 atoms): 199 to 1,016 s each on 16 vCPUs (AMD EPYC, Intel Xeon).", "r²SCAN search for lower electronic states in our DFT code, 7 runs (55 to 56 atoms): 359 to 905 s each on 16 vCPUs (AMD EPYC 9755, Intel Xeon, Intel Xeon 6975P-C).", "PBEsol stresses of the perfect crystal, for its volume, in our DFT code (11 atoms): 145 s on 8 vCPUs (AMD EPYC).", "PBEsol search for lower electronic states in our DFT code, 7 runs (55 to 56 atoms): 98 to 358 s each on 16 vCPUs (AMD EPYC, AMD EPYC 9755, Intel Xeon).", "RPBE stresses of the perfect crystal, for its volume, in our DFT code (11 atoms): 142 s on 8 vCPUs (AMD EPYC).", "RPBE search for lower electronic states in our DFT code, 7 runs (55 to 56 atoms): 105 to 224 s each on 16 vCPUs (AMD EPYC, Intel Xeon 6975P-C).", "r²SCAN relaxation in our DFT code, 8 runs (220 to 221 atoms): 297 to 1,517 s each on 16 vCPUs (AMD EPYC, AMD EPYC 9755, AMD EPYC 9R45, Intel Xeon, Intel Xeon 6975P-C, Intel Xeon Platinum 8488C).", "r²SCAN residual resistivity in our DFT code, 19 runs (55 to 221 atoms): 1,292 to 5,283 s each on 16 vCPUs (AMD EPYC, AMD EPYC 9R45, Intel Xeon, Intel Xeon 6975P-C).", "PBEsol residual resistivity in our DFT code, 6 runs (220 to 221 atoms): 3,015 to 4,919 s each on 16 vCPUs (AMD EPYC 9755, Intel Xeon).", "RPBE residual resistivity in our DFT code, 6 runs (220 to 221 atoms): 1,875 to 6,354 s each on 16 vCPUs (AMD EPYC, Intel Xeon, Intel Xeon 6975P-C, Intel Xeon Platinum 8259CL, Intel Xeon Platinum 8488C).", "LAK stresses of the perfect crystal, for its volume, in our DFT code (11 atoms): 180 s on 8 vCPUs (AMD EPYC).", "LAK residual resistivity in our DFT code, 6 runs (220 to 221 atoms): 2,052 to 5,360 s each on 16 vCPUs (AMD EPYC, AMD EPYC 9755, Intel Xeon).", "r²SCAN single point on the perfect supercell in our DFT code, 2 runs (55 to 220 atoms): 36 to 83 s each on 16 vCPUs (AMD EPYC).", "PBEsol single point on the perfect supercell in our DFT code (220 atoms): 60 s on 16 vCPUs (AMD EPYC).", "RPBE single point on the perfect supercell in our DFT code (220 atoms): 66 s on 16 vCPUs (AMD EPYC).", "r²SCAN stresses of the perfect crystal, for its volume, in our DFT code (11 atoms): 198 s on 8 vCPUs (AMD EPYC).", "r²SCAN relaxation in our DFT code, in which at least one calculation stopped for want of memory: 1,145 s on 16 vCPUs (Intel Xeon 6975P-C).", "r²SCAN relaxation in our DFT code (220 atoms): 29 s on one H100.", "r²SCAN residual resistivity in our DFT code, in which at least one calculation stopped for want of memory: 641 s on 16 vCPUs (Intel Xeon 6975P-C).", "r²SCAN residual resistivity in our DFT code (220 atoms): 199 s on one H100.", "PBEsol residual resistivity in our DFT code, in which at least one calculation stopped for want of memory: 910 s on 16 vCPUs (Intel Xeon).", "PBEsol residual resistivity in our DFT code (220 atoms): 187 s on one H100.", "RPBE residual resistivity in our DFT code, in which at least one calculation stopped for want of memory: 571 s on 16 vCPUs (Intel Xeon 6975P-C).", "RPBE residual resistivity in our DFT code (220 atoms): 207 s on one H100.", "LAK residual resistivity in our DFT code, in which at least one calculation stopped for want of memory: 405 s on 16 vCPUs (Intel Xeon).", "LAK residual resistivity in our DFT code (220 atoms): 194 s on one H100."]}